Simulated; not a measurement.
{"formula": "CaCuIn", "space_group": "P-62m", "property": "plasma frequency and Fermi velocity", "method": {"name": "r²SCAN", "program": "The DFT code and BoltzTraP2 26.3.1", "known_error": "In our tests on 28 metals, its plasma frequencies missed the measured ones by 13% in the median and were mostly too high, most of all in the magnets Fe and FeSn, at 1.7 and 2.6 times the measured."}, "notes": ["BoltzTraP2 interpolated the bands from 576 irreducible k-points. The sums over the Fermi surface are at 300 K, without spin–orbit coupling. The plasma frequency is Drude's, unscreened. All electrons are taken to have one mean free path λ, which isn't calculated. Correlations that make electrons heavier are left out."], "caution": "The crystal's structure or ground state is in some doubt; see the notes after the results.", "structure": {"cell": {"a": 7.419, "c": 4.151}, "sites": [["Ca", "3f", 0.4104, 0, 0], ["Cu", "1a", 0, 0, 0], ["Cu", "2d", "1/3", "2/3", 0.5], ["In", "3g", 0.752, 0, 0.5]], "relaxed_in": "r²SCAN", "starting_structure": "a calculated one from the Alexandria database"}, "values": {"plasma_frequency_eV": 5.08, "rms_fermi_velocity_1e5_m_per_s": 6.52, "resistivity_times_mean_free_path_1e-16_ohm_m2": 13.8, "lowest_plasma_frequency_eV": 4.6, "highest_plasma_frequency_eV": 5.93, "resistivity_times_mean_free_path_along_best_axis_1e-16_ohm_m2": 10.2, "resistivity_times_mean_free_path_along_worst_axis_1e-16_ohm_m2": 16.7}, "ground_state": {"method": "r²SCAN", "program": "dft", "energy_above_hull_meV_per_atom": 69, "magnetic_order": "none"}, "notes_on_the_results": {"notes": ["The plasma frequency is 4.60 eV in the ab plane and 5.93 along c, with a root mean square of 5.08. On their own k-mesh, these sums have 0.51 states per eV and atom at the Fermi level.", "The resistivity times λ is 16.7 × 10⁻¹⁶ Ω m² in the ab plane and 10.2 along c, with a harmonic mean of 13.8.", "The remaining notes are on the crystal's structure and ground state.", "Another structure of this formula, one built by analogy with a form of CaAuIn, in space group Pnma, lies 39 meV per atom below the crystal."]}, "run_times": {"this_property": ["r²SCAN single point with band energies (9 atoms, 270 k-points, bands at 48 k-points): 14 s on 4 vCPUs (AMD EPYC).", "r²SCAN single point with band energies, 6 runs (9 atoms, 270 k-points): from 16 s (bands at 108 k-points) to 28 s (bands at 320 k-points) on 16 vCPUs, summing to 2.4 min.", "BoltzTraP2, band interpolation and Boltzmann transport, 4 runs (9 atoms, 6 bands): from 7 s (48 irreducible k-points) to 11 s (108 irreducible k-points) on 4 vCPUs (AMD EPYC), summing to 37 s.", "Together these used 41 vCPU-minutes."]}}